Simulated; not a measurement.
{"formula": "Sr2PtGa3", "space_group": "P-6m2", "property": "optical response and colour of a metal", "method": {"name": "r²SCAN", "program": "dft", "known_error": "In our tests on 21 metals, its reflectance near 633 nm missed the measured one by 4 percentage points in the median, but by 19 to 28 in copper, TiN and AuAl₂, and in an earlier test by 38 in VN."}, "notes": ["The spectrum is that of independent particles, without local fields or spin–orbit coupling. The free electrons' damping isn't calculated, but taken as 0.1 eV. The transitions between bands are smeared by 0.1 eV, and their lifetimes, which would smooth peaks and dips, are left out.", "A reflectance is a flat surface's at normal incidence, and the colour is that of its mirror reflection in daylight. They and ε are means over polarisations. The film is free-standing and has that mean ε, and the sunlight is AM1.5G. The sphere is far smaller than the wavelength, and a value for a range is a mean over photon energy.", "The lowest plasmon is taken as the first energy at which ε₁ rises through zero with an ε₂ under 2, or under 5 if that zero is sharp. The strongest peak of energy loss can lie far higher. Over 8 eV ε₁ often grazes zero, so the plasmon can be many eV wide, and another zero could have counted. Its energy hasn't been tested against measurement."], "structure": {"cell": {"a": 4.308, "c": 9.36}, "sites": [["Sr", "2g", 0, 0, 0.2426], ["Pt", "1c", "1/3", "2/3", 0], ["Ga", "1d", "1/3", "2/3", 0.5], ["Ga", "1e", "2/3", "1/3", 0], ["Ga", "1f", "2/3", "1/3", 0.5]], "relaxed_in": "r²SCAN", "starting_structure": "a calculated one, made by putting other elements into a structure from the Materials Project or the Crystallography Open Database and relaxing it with the learned potential PET-OMat"}, "values": {"unscreened_plasma_energy_of_free_electrons_eV": 4.71, "least_unscreened_plasma_energy_over_polarisations_eV": 2.43, "polarisation_of_plasmon_and_onset": "across c", "lowest_plasmon_eV": 11.37, "interband_onset_eV": null, "reflectance_percent": {"450 nm": 49, "550 nm": 55, "633 nm": 47, "650 nm": 47}, "permittivity_at_633_nm": {"ε1": 3.1, "ε2": 16}, "interband_ε2": {"0.5 eV": 16, "0.75 eV": 17, "1 eV": 14, "1.25 eV": 15, "1.5 eV": 8.1, "2 eV": 16, "3 eV": 6.1, "5 eV": 5.7}, "colour_CIELAB": {"L*": 78, "a*": -8, "b*": 4, "C*": 9}, "sunlight_absorbed_by_an_opaque_piece_percent": 47, "daylight_through_a_10_nm_film_percent": 25, "width_of_hyperbolic_range_eV": 0.44, "absorption_of_a_small_sphere_in_water_um2_per_um3": {"400 to 700 nm": 20, "700 to 1350 nm": 8.0}, "mean_interband_ε2_from_800_to_2500_nm": 14}, "ground_state": {"method": "r²SCAN", "program": "dft", "energy_above_hull_meV_per_atom": 21, "magnetic_order": "none"}, "notes_on_the_results": {"notes": ["The free electrons' plasma energy is 4.71 eV (5.5 across c and 2.4 along c). The plasmon is given for light polarised across c, where the crystal conducts best. That polarisation's ε₁ first rises through zero at 1.51 eV, but with an ε₂ of 8.4 that is too damped to count as a plasmon. The lowest zero that is sharp, or has little loss, is the plasmon at 11.37 eV. By axis, the lowest plasmons are: none under 8 eV (a zero at 1.51 eV is too damped) across c and 7.30 eV (a zero at 0.65 eV is too damped) along c.", "Up to 8 eV, the mean ε₂ of the transitions between bands has local peaks of 21 at 2.2 eV and 7.4 at 3.8 eV. For light polarised across c, the ε₂ of the transitions between bands is already over 1 at 0.3 eV, the lowest energy that is looked at, so no onset is given. A clear window, in which it stays under 1 just above the plasmon, is looked for only where the plasmon lies under 5 eV.", "At 633 nm, depending on the polarisation, it reflects 49% across c and 42% along c, a contrast of 7 points.", "Between 0.5 and 5 eV, a small sphere of it in water absorbs with its most prominent peak at 3.29 eV, where its cross-section for each volume is 45 μm² per μm³ and ε is −2.6 + 6.4i for the polarisation that absorbs most. By 5 eV that cross-section has risen further, to 89. The sphere's plasmon needs ε₁ near −3.5 and a small ε₂.", "From 0.73 eV to 1.17 eV the crystal is hyperbolic: ε₁ is negative for one polarisation and positive for another, and in both larger in size than ε₂. The loss matters least at 0.74 eV, where ε is −40 + 32i across c and 4.2 + 3.4i along c. Its lower end is set by the positive ε₁, and just beyond it ε is 3.4 + 3.5i along c. Its upper end is set by the positive ε₁, and just beyond it ε is 17 + 18i along c."]}, "run_times": {"this_property": ["r²SCAN single point with independent-particle optics (6 atoms, 500 k-points, 58 empty bands): 18 min on 4 vCPUs (AMD EPYC)."]}}